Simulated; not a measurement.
{"formula": "ZnTe", "space_group": "P6_3mc", "property": "second-order optical susceptibility", "method": {"name": "r²SCAN perturbation theory to third order, for the electrons at low frequency with the ions held, on the structure from r²SCAN+rVV10", "program": "The DFT code, with our own scripts for the figures over directions", "known_error": "In our tests on 17 crystals with gaps over 1.5 eV in r²SCAN, a main entry was typically 15% from the one measured with infrared light and at worst 3 times it, in NaNO₂, and small entries were far rougher."}, "notes": ["The response has local fields but no excitons, and keeps r²SCAN's own gap, which is about 1.9 eV on its k-mesh, though a mesh can miss the band edges.", "d is half of χ⁽²⁾, in Voigt's notation with x along a and z along c. Symmetry, and Kleinman's at low frequency, gives the entries that aren't listed, and all change sign in the inverted crystal.", "A powder's d is Kurtz and Perry's root mean square over orientations, which ignores phase matching. The largest d is a size, without its sign.", "Miller's ratio is the powder's d over the cube of the mean linear susceptibility.", "The values leave out spin–orbit coupling.", "The remaining notes are on the crystal's structure and ground state.", "A real form can lie above another if it is made at high pressure or temperature. DFT can also misrank two forms, as r²SCAN puts rutile above anatase, and hcp Co above bcc.", "The gap in r²SCAN+rVV10 is typically 20 to 30% too narrow, by our tests.", "With spin–orbit coupling a gap in r²SCAN+rVV10 is usually too narrow, so it needn't be nearer the real one than the gap without."], "caution": "Some of these results are doubtful; see the notes after them.", "values": {"powder_d_pm_per_V": 27.6, "largest_d_with_pump_and_harmonic_polarised_alike_pm_per_V": 59.9, "light_polarised_for_that_d": "along c", "d_pm_per_V": {"d33": 59.9, "d31": -21.0}, "refractive_indices_for_light_polarised": {"across c": 2.754, "along c": 2.784}, "miller_ratio_pm_per_V": 0.094}, "measured": ["Measured on ZnTe (cubic, F-43m): refractive index 2.7 (at 10600 nm).", "Measured on ZnTe (zincblende, F-43m): refractive index 2.8 (at 1030 nm).", "Measured on ZnTe (F-43m): refractive index 2.7 (n_infinity, electronic long-wavelength limit).", "Measured on ZnTe (F-43m): refractive index 2.71 (at 2060 nm, 298 K).", "Measured on ZnTe (cubic, point group -43m, F-43m): refractive index 2.93 (single crystal, at 690 nm).", "Measured on ZnTe (F-43m): refractive index 2.98 (visible)."], "structure": {"cell": {"a": 4.288, "c": 7.066}, "sites": [["Zn", "2b", "1/3", "2/3", 0], ["Te", "2b", "1/3", "2/3", 0.3732]], "relaxed_in": "r²SCAN+rVV10", "starting_structure": "a measured one from the Crystallography Open Database"}, "ground_state": {"method": "r²SCAN+rVV10", "program": "dft", "energy_above_hull_meV_per_atom": 6, "magnetic_order": "none"}, "notes_on_the_results": {"notes": ["The k-points, the basis and the real-space grids leave an error of up to about 24% of the largest entry of χ⁽²⁾. That is the program's own bound, whose part from the k-points was 2 to 25 times the true error in our tests.", "The remaining notes are on the crystal's structure and ground state.", "The crystal lies 6 meV per atom above another structure of this formula, a measured one (COD 1523214) in space group F-43m."]}, "run_times": {"this_property": ["r²SCAN DFPT Raman tensors and χ⁽²⁾ with their ground state, 3 runs (4 atoms): from 3.3 min (600 k-points, 600-point k-mesh for the field's response in a reduced basis) to 15 min (245 k-points, 1,568-point k-mesh for the field's response in a reduced basis) on 16 vCPUs, summing to 22 min."]}}